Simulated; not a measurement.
{"formula": "K6HgO2", "space_group": "P-31m", "property": "Bader charges", "method": {"name": "r²SCAN+rVV10, with Bader's analysis of the density", "program": "our DFT code", "known_error": "In our tests on over 100 crystals, our DFT code's and VASP's mean charges of an element differed by 0.01 e in the median, and by about 0.3 e at most, in perchlorates, where our DFT code's match a calculation with all the electrons."}, "notes": ["A Bader charge is not an oxidation state: in a salt it's usually smaller, and in an alloy it also counts how the atoms share the space.", "Our own script averages the atoms' charges, and gives any maximum of the density on a bond between two like atoms of a non-metal or metalloid to those atoms.", "Electrons between the atoms, as in an electride, count as an atom's unless the density has a maximum there.", "The values leave out spin–orbit coupling."], "structure": {"cell": {"a": 7.016, "c": 7.495}, "sites": [["K", "6k", 0.4015, 0, 0.3037], ["Hg", "1a", 0, 0, 0], ["O", "2d", "1/3", "2/3", 0.5]], "relaxed_in": "r²SCAN+rVV10", "starting_structure": "a calculated one from the Alexandria database"}, "values": {"mean_charges_e": {"K": 0.7, "Hg": -1.18, "O": -1.51}, "mean_basin_volumes_Å3": {"K": 29.2, "Hg": 96.0, "O": 24.1}}, "ground_state": {"method": "r²SCAN+rVV10", "program": "our DFT code", "energy_above_hull_meV_per_atom": 74, "magnetic_order": "none"}, "run_times": {"this_property": ["Our DFT code, r²SCAN+rVV10 single point with Bader charges (9 atoms, 7×7×7 k-mesh): 11 s on 16 vCPUs (Intel Xeon)."]}}